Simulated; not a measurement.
{"formula": "Hf2TiNiCu2Al3", "space_group": "Amm2", "property": "electric field gradients and quadrupole couplings", "method": {"name": "r²SCAN", "program": "our DFT code", "known_error": "In our tests on 74 crystals, 83 quadrupole couplings of various elements lay typically 10% from the measured ones, and within 25% four times in five, though small ones can be far off."}, "notes": ["The gradients are for atoms at rest. Vzz is the tensor's principal value of largest size. A coupling is the size of eQVzz/h, for the isotope's tabulated quadrupole moment Q (Stone, IAEA, INDC(NDS)-0833, 2021). A site's number counts its element's sites in the structure's order.", "Spin–orbit coupling is left out, which can move the gradients at and beside Hf. In our tests it moved some heavy elements' by next to nothing, and Bi's in Bi₂Se₃ by over half.", "The gradient at Ni is less sure than the known error says. In our repeats of gradients over 0.3 × 10²¹ V/m² that passed our other checks, our DFT code's and VASP's sizes differed by over a quarter at 17 of 48 sites of Ni and 12 of 44 of Ir, against 4% of all others."], "caution": "Some of these results are doubtful; see the notes after them.", "values": {"sites": {"Hf": {"Vzz_1e21_V_per_m2": -15.7, "asymmetry": 0.59, "isotope": "177Hf", "quadrupole_coupling_size_MHz": 1281, "highest_NQR_line_MHz": 264}, "Ti": {"Vzz_1e21_V_per_m2": -3.6, "asymmetry": 0.48, "isotope": "49Ti", "quadrupole_coupling_size_MHz": 21.5, "highest_NQR_line_MHz": 4.5}, "Ni": {"Vzz_1e21_V_per_m2": -3.65, "asymmetry": 0.1, "isotope": "61Ni", "quadrupole_coupling_size_MHz": 14.3, "highest_NQR_line_MHz": 7.16}, "Cu": {"Vzz_1e21_V_per_m2": -3.71, "asymmetry": 0.18, "Vzz_axis": "along a", "isotope": "63Cu", "quadrupole_coupling_size_MHz": 19.7, "highest_NQR_line_MHz": 9.93}, "Al1": {"Vzz_1e21_V_per_m2": 0.76, "asymmetry": 0.96, "isotope": "27Al", "quadrupole_coupling_size_MHz": 2.71, "highest_NQR_line_MHz": 0.722}, "Al2": {"Vzz_1e21_V_per_m2": 0.48, "asymmetry": 0.99, "isotope": "27Al", "quadrupole_coupling_size_MHz": 1.69, "highest_NQR_line_MHz": 0.447}}}, "structure": {"cell": {"a": 3.911, "b": 11.031, "c": 6.408}, "sites": [["Hf", "4d", 0, 0.2062, 0], ["Ti", "2a", 0, 0, 0.3823], ["Ni", "2a", 0, 0, 0.7832], ["Cu", "4e", 0.5, 0.1636, 0.2938], ["Al", "2b", 0.5, 0, 0.0382], ["Al", "4e", 0.5, 0.1214, 0.6682]], "relaxed_in": "r²SCAN", "starting_structure": "a calculated one from the Open Quantum Materials Database"}, "ground_state": {"method": "r²SCAN", "program": "our DFT code", "energy_above_hull_meV_per_atom": 19, "magnetic_order": "none"}, "notes_on_the_results": {"notes": ["By Löwdin's projections, Cu's d orbitals hold 9.61 electrons, and dxy + dx²−y² − (dxz + dyz)/2 − dz² is 0.00, with z along the axis of Vzz. These counts move charge from anions to cations, so they compare only between sites with like neighbours, and to about 0.03 electron. A positive imbalance makes Vzz more positive, but uneven p orbitals, which aren't counted, often outweigh it.", "At Hf, Ti, Ni, Al1 and Al2, a coarser mesh of k-points may change the gradient by up to a quarter, or by 0.04 × 10²¹ V/m² where it is small.", "Where the asymmetry is near 1, Vzz's sign and axis say little."]}, "run_times": {"this_property": ["Our DFT code, r²SCAN single point with electric field gradients, 2 runs (9 atoms): 36 s (1,400 k-points) and 65 s (2,816 k-points) on 16 vCPUs (AMD EPYC).", "Our DFT code, r²SCAN single point (9 atoms, 648 k-points): 67 s on 4 vCPUs (AMD EPYC).", "Together these used 31 vCPU-minutes."]}}